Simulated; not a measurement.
{"formula": "NbMnB3", "space_group": "Cmcm", "property": "orbital make-up of the electronic states", "method": {"name": "r²SCAN, with Löwdin's projections of the states", "program": "our DFT code", "known_error": "In our tests on 61 crystals, our DFT code and VASP agreed within 0.05 eV on a centre and 1 point on a share nine times in ten, but another choice of orbitals often changes a share by 10 to 60% of itself, and typically moves a centre by 0.1 eV, or by 0.3 for an early metal's d and 0.7 for a metal's p."}, "notes": ["Our DFT code projects the states on free atoms' orbitals, made orthogonal by Löwdin's method, and our own script averages over energy, so counts and shares are approximate.", "A shell's centre is the mean energy of the middle 80% of its filled states, over all its element's atoms, and its marks are the means around their 10% and 90% points. Its count includes its share of the bonds, so a formally empty shell has one too.", "Energies are from the Fermi level, and states are counted down to −12 eV, or −17 for Nb 4d and B 2p. A shell may have gaps between its marks, so its centre is a mean and needn't be a level. Weight in a distant band can pull a mark far out, and the centre too.", "Densities of states are of both spins, and are converged to about 5%, except beside narrow peaks and in dips. Those at the Fermi level are averaged over about 0.1 eV, so beside a steep edge they take in its tail.", "The rest of the states lies in shells that aren't named, such as most elements' outer s, or in no orbital, as between the atoms. Most metals' empty p shells aren't projected on, so their neighbours' counts and shares take in part of that weight.", "The remaining notes are on the crystal's structure and ground state.", "r²SCAN can give a metal moments that are too large, or that the real one lacks, and can choose the wrong order."], "values": {"filled_shells": {"Nb 4d": {"electrons_per_atom": 4.1, "centre_eV": -4.62, "lower_mark_eV": -10.1, "upper_mark_eV": -1.1}, "Mn 3d": {"electrons_per_atom": 5.7, "centre_eV": -2.77, "lower_mark_eV": -5.4, "upper_mark_eV": -1.0}, "B 2p": {"electrons_per_atom": 2.5, "centre_eV": -5.71, "lower_mark_eV": -10.2, "upper_mark_eV": -2.8}}, "states_at_the_fermi_level_per_eV_per_atom": 0.27, "mean_states_per_eV_per_atom_in_ranges_from_the_fermi_level": {"−1.5 to 0 eV": 0.29, "−0.3 to 0 eV": 0.23, "0 to 0.3 eV": 0.3, "0 to 1.5 eV": 0.4}, "shares_at_the_fermi_level_percent": {"Mn 3d": 47, "Nb 4d": 35, "B 2p": 15, "the rest": 3}, "states_at_the_fermi_level_per_eV_per_atom_of_its_element": {"Nb 4d": 0.47, "Mn 3d": 0.63, "B 2p": 0.067}}, "structure": {"cell": {"a": 3.209, "b": 18.317, "c": 3.054}, "sites": [["Nb", "4c", 0, 0.0738, 0.25], ["Mn", "4c", 0, 0.7941, 0.25], ["B", "4c", 0, 0.3747, 0.25], ["B", "4c", 0, 0.4752, 0.25], ["B", "4c", 0, 0.677, 0.25]], "relaxed_in": "r²SCAN", "starting_structure": "a calculated one from the Open Quantum Materials Database"}, "ground_state": {"method": "r²SCAN", "program": "our DFT code", "energy_above_hull_meV_per_atom": 3, "magnetic_order": "antiferromagnetic"}, "notes_on_the_results": {"notes": ["Within 1.5 eV of the Fermi level the density of states, per eV and atom and averaged over about 0.1 eV, is highest (0.53) at −1.30 eV. It stays above half of that from −2.23 to −1.07 eV, which reaches beyond those 1.5 eV. Within 1.5 eV of the Fermi level it is lowest (0.21) at −0.75 eV."]}, "run_times": {"this_property": ["Our DFT code, r²SCAN single point with density of states (20 atoms, 396 k-points, 1,680-point k-mesh for the density of states, spin-polarised): 98 s on 16 vCPUs (AMD EPYC)."]}}